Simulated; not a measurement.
{"material": "AlN with Y on 8.33% of the cation sites, as a (0001) film at +3% biaxial strain", "wanted": "its permittivity, stiffness and piezoelectric constants", "series": ["AlN with 4 X on cation sites, in a cell of 48 formula units, as a film at +3% strain: the element X changes", "AlN with 4 Y on cation sites, in a cell of 48 formula units, as a film: the strain changes", "Wurtzites with 4 Y on cation sites, in a cell of 48 formula units, as a film at +3% strain: the host changes", "AlN with n Y on cation sites, in a cell of 48 formula units, as a film at +3% strain: the number n changes"], "method": "Plane-wave PAW DFT in our DFT code, at 0 K, in a neutral periodic cell of 48 formula units, Al44Y4N48, with a smooth cutoff centred at 570 eV (510 in HSE06). Structures were searched with the learned potential PET-MAD, and relaxed on the forces of r²SCAN+rVV10. The cations are in one fixed quasi-random arrangement. The film is a bulk cell with no surfaces, whose plane is held at this strain from the same composition's stress-free wurtzite phase (positive is tensile). Its height is free. Values in r²SCAN, PBEsol and LDA are each relaxed again in that functional, on its own lattice. Gaps are between the last filled and the first empty level on four k-points that include Γ, after a search for lower electronic states, and HSE06's are on the r²SCAN+rVV10 structures. Optical permittivities and Born charges are by perturbation theory, on k-points that our DFT code refines. The ions' harmonic response, the stiffness and the Berry phases are by finite differences on the k-point (¼, ¼, ¼).", "definitions": "Permittivities are relative and at fixed strain, stiffnesses are at fixed field, and piezoelectric constants are the proper ones. All are those of one domain, with no part from moving walls, hopping defects or a change of phase. Axis 3 is c, from a cation to the anion that it bonds along c, and the tensors are averaged about it. d33f = e33/C33 and e31f = e31 − e33·C13/C33 are a clamped film's, kt² = e33²/(e33² + ε₀·ε33·C33), and the sound speed is the longitudinal one at open circuit. Stiffnesses are the slopes of the stress in the strained state, and C13 is that of σ3. The effective polar frequency is that at which one vibration with all the Born charges' strength would give the ions' part of the permittivity. The shifts are means along axis 3, for a field or a strain along it, and linearity is tested only there. Coordinations are Hoppe's effective ones.", "known_errors": ["Mean errors of r²SCAN+rVV10 against measurements at room temperature, with marks that were set beforehand: undoped wurtzites' stiffness, 5% on 15 values (mark 10%); undoped wurtzites' piezoelectric constants, 17% on 6 values (mark 20%); undoped wurtzites' static permittivity, 8% on 5 values (mark 15%); AlScN's stiffness, 5% on 14 values (mark 10%) and 8% on 6 changes with doping (mark 50%); AlScN's piezoelectric constants e, 10% on 11 values (mark 20%) and 22% on 2 changes with doping (mark 50%); AlScN's piezoelectric constants d, 13% on 7 values (mark 30%); d33 in wurtzite alloys other than AlScN, 57% on 4 values (mark 30%), which misses; their gain in d33, 37% on 6 changes with doping (mark 50%); AlN alloys' coupling, 36% on 7 values (mark 30%) and 65% on 2 changes with doping (mark 50%), which misses; AlN alloys' sound speed, 6% on 5 values (mark 7%) and 20% on 3 changes with doping (mark 50%); AlN alloys' static permittivity, 19% on 8 values (mark 20%); wurtzites' optical permittivity, 12% on 11 values (mark 10%) and 37% on 5 changes with doping (mark 50%), which misses.", "For AlN and its alloys alone, the sizes were off by these amounts: static permittivity −35 to +15% (9 values); constants e −13 to +24% (14 values); constants d −22 to +28% (9 values); coupling −4 to +94% (7 values); stiffness −16 to +14% (19 values); optical permittivity −6 to −3% (3 values).", "Most alloys' measured values are films' or resonators', and laboratories differ by up to about half, so that error may not all be the method's. Strained films, GaN's piezoelectric constants and hosts other than AlN, GaN and ZnO weren't checked against measurements.", "Against denser k-meshes, in three alloys, the semilocal permittivities, stiffnesses and e33 moved by 0.2% at most, and the shears' e by under 2%.", "In 8 polar cells VASP, along our DFT code's patterns of shifts, differed on average by 12.6% in the ions' part of ε33, 1.2% in e33 and 0.3% in C33.", "In 12 nitride alloys, the standard deviation between two or three quasi-random arrangements was 0 to 8% in e33, 1 to 12% in d33f and 0 to 5% in ε33."], "phases": {"wurtzite": {"static_permittivity_33": {"r²SCAN+rVV10": 11.05, "r²SCAN": 11.05, "PBEsol": 11.99, "LDA": 11.69}, "static_permittivity_11": {"r²SCAN+rVV10": 9.06, "r²SCAN": 9.11, "PBEsol": 9.57, "LDA": 9.34}, "optical_permittivity_33": {"r²SCAN+rVV10": 4.67, "r²SCAN": 4.65, "PBEsol": 5.12, "LDA": 5.01}, "optical_permittivity_11": {"r²SCAN+rVV10": 4.54, "r²SCAN": 4.52, "PBEsol": 4.93, "LDA": 4.84}, "e33_C_per_m2": {"r²SCAN+rVV10": 2.32, "r²SCAN": 2.26, "PBEsol": 2.49, "LDA": 2.56}, "e31_C_per_m2": {"r²SCAN+rVV10": -0.48, "r²SCAN": -0.45, "PBEsol": -0.54, "LDA": -0.57}, "e15_C_per_m2": {"r²SCAN+rVV10": -0.13, "r²SCAN": -0.11, "PBEsol": -0.15, "LDA": -0.17}, "d33f_pm_per_V": {"r²SCAN+rVV10": 8.99, "r²SCAN": 8.71, "PBEsol": 10.82, "LDA": 10.67}, "e31f_C_per_m2": {"r²SCAN+rVV10": -1.46, "r²SCAN": -1.38, "PBEsol": -1.72, "LDA": -1.8}, "thickness_coupling_kt2_percent": {"r²SCAN+rVV10": 17.6, "r²SCAN": 16.7, "PBEsol": 20.2, "LDA": 20.9}, "C33_GPa": {"r²SCAN+rVV10": 258, "r²SCAN": 260, "PBEsol": 230, "LDA": 240}, "C11_GPa": {"r²SCAN+rVV10": 313, "r²SCAN": 312, "PBEsol": 294, "LDA": 309}, "C12_GPa": {"r²SCAN+rVV10": 106, "r²SCAN": 102, "PBEsol": 104, "LDA": 111}, "C13_GPa": {"r²SCAN+rVV10": 109, "r²SCAN": 106, "PBEsol": 109, "LDA": 115}, "C44_GPa": {"r²SCAN+rVV10": 122, "r²SCAN": 122, "PBEsol": 113, "LDA": 118}, "sound_speed_along_c_km_per_s": {"r²SCAN+rVV10": 9.62, "r²SCAN": 9.61, "PBEsol": 9.24, "LDA": 9.37}, "gap_eV": {"r²SCAN+rVV10": 3.87, "r²SCAN": 3.89, "PBEsol": 3.18, "LDA": 3.42, "HSE06": 4.58}, "lattice_constants_A": {"r²SCAN+rVV10": [3.261, 4.908], "r²SCAN": [3.265, 4.919], "PBEsol": [3.269, 4.902], "LDA": [3.244, 4.861]}, "what_explains_them_in_r²SCAN+rVV10": {"c_over_a": 1.505, "mean_u": 0.3947, "least_and_most_buckling_of_a_column_A": [0.34, 0.57], "volume_per_cation_site_A3": 22.61, "density_g_per_cm3": 3.39, "by_element": {"Al": {"coordination": 4.0, "bond_A": 1.925, "bader_charge_e": 2.49, "born_charge_11_33_e": [2.57, 2.75], "shift_against_N_pm_per_MV_per_cm": 0.27, "shift_against_N_pm_per_percent_of_strain": 1.22}, "Y": {"coordination": 4.3, "bond_A": 2.234, "bader_charge_e": 2.0, "born_charge_11_33_e": [3.14, 3.45], "shift_against_N_pm_per_MV_per_cm": 0.42, "shift_against_N_pm_per_percent_of_strain": 2.14}, "N": {"coordination": 3.8, "bond_A": 1.934, "bader_charge_e": -2.45, "born_charge_11_33_e": [-2.61, -2.81]}}, "mean_stress_in_the_plane_GPa": 11.2, "effective_polar_frequency_11_33_per_cm": [589, 533], "ions'_part_of_the_permittivity_33": {"linear": 6.38, "between fields of ±1 MV/cm": 6.37}, "with_the_ions_clamped": {"e33_C_per_m2": -0.29, "C33_GPa": 389}, "ions'_part_of_e33_C_per_m2": {"linear": 2.61, "between strains of ±0.5%": 2.62}}}}, "changes": {"from": "AlN with Y on 8.33% of the cation sites, as a (0001) film at 0% biaxial strain", "the wurtzite phase's static permittivity along c": {"r²SCAN+rVV10": 0.79, "r²SCAN": 0.76, "PBEsol": 1.03, "LDA": 1.0, "methods_agree_on_the_sign": "yes"}, "the wurtzite phase's e33, in C/m²": {"r²SCAN+rVV10": 0.61, "r²SCAN": 0.6, "PBEsol": 0.69, "LDA": 0.69, "methods_agree_on_the_sign": "yes"}, "the wurtzite phase's d33 with its plane clamped, in pm/V": {"r²SCAN+rVV10": 3.79, "r²SCAN": 3.65, "PBEsol": 4.83, "LDA": 4.73, "methods_agree_on_the_sign": "yes"}, "the wurtzite phase's thickness coupling kt², in %": {"r²SCAN+rVV10": 8.7, "r²SCAN": 8.3, "PBEsol": 10.2, "LDA": 10.4, "methods_agree_on_the_sign": "yes"}, "the wurtzite phase's C33, in GPa": {"r²SCAN+rVV10": -71, "r²SCAN": -68, "PBEsol": -71, "LDA": -75, "methods_agree_on_the_sign": "yes"}}, "r²SCAN+rVV10_structure_of_the_wurtzite_phase": {"cell_A": [[9.784, 0.0, 0.0], [0.0, 11.297, 0.0], [0.0, 0.0, 9.817]], "fractional_positions": {"Al": "0.9987 0.0030 0.0003; 0.1645 0.2503 0.9988; 0.0010 0.1662 0.2517; 0.1539 0.4133 0.2456; 0.9930 0.9991 0.5023; 0.1595 0.2526 0.5015; 0.9997 0.1672 0.7500; 0.1615 0.4197 0.7556; 0.9980 0.5010 0.0004; 0.1639 0.7495 0.0006; 0.0034 0.6679 0.2518; 0.1556 0.9152 0.2451; 0.9925 0.4973 0.5023; 0.1578 0.7551 0.5023; 0.0007 0.6658 0.7502; 0.1628 0.9169 0.7580; 0.3320 0.0005 0.0043; 0.5009 0.2462 0.0061; 0.3293 0.1742 0.2469; 0.5101 0.4054 0.2503; 0.5070 0.2426 0.4962; 0.3314 0.1598 0.7556; 0.3316 0.5014 0.0104; 0.4936 0.7542 0.9936; 0.3279 0.6834 0.2482; 0.5042 0.9197 0.2454; 0.5071 0.7544 0.5081; 0.3257 0.6711 0.7536; 0.5006 0.9181 0.7563; 0.6694 0.0004 0.9998; 0.8348 0.2483 0.0007; 0.6712 0.1625 0.2502; 0.8365 0.4091 0.2517; 0.6753 0.9965 0.5012; 0.8336 0.2480 0.5007; 0.6687 0.1585 0.7504; 0.8399 0.4158 0.7525; 0.6698 0.4921 0.0014; 0.8425 0.7549 0.9974; 0.8398 0.9209 0.2509; 0.6806 0.4998 0.5050; 0.8353 0.7508 0.5063; 0.6735 0.6700 0.7544; 0.8361 0.9175 0.7518", "Y": "0.3317 0.9986 0.4846; 0.4991 0.4125 0.7400; 0.3274 0.5046 0.4732; 0.6669 0.6684 0.2362", "N": "0.9991 0.0057 0.1928; 0.1627 0.2505 0.1913; 0.9986 0.1633 0.4477; 0.1367 0.4068 0.4363; 0.0002 0.0016 0.6979; 0.1675 0.2511 0.6989; 0.9999 0.1673 0.9438; 0.1657 0.4176 0.9522; 0.9948 0.5022 0.1934; 0.1622 0.7505 0.1927; 0.9982 0.6627 0.4483; 0.1375 0.9091 0.4365; 0.9997 0.4994 0.6977; 0.1621 0.7546 0.6980; 0.0012 0.6654 0.9434; 0.1643 0.9168 0.9530; 0.3300 0.0034 0.2068; 0.5024 0.2425 0.1985; 0.3301 0.1926 0.4377; 0.5266 0.4065 0.4526; 0.3293 0.9950 0.7134; 0.4997 0.2205 0.6885; 0.3325 0.1671 0.9511; 0.4967 0.4145 0.9668; 0.3328 0.5023 0.2129; 0.4786 0.7647 0.1826; 0.3330 0.7006 0.4413; 0.5275 0.9084 0.4377; 0.3104 0.5124 0.7004; 0.5001 0.7506 0.7052; 0.3298 0.6668 0.9484; 0.5008 0.9209 0.9490; 0.6713 0.9992 0.1927; 0.8366 0.2456 0.1959; 0.6722 0.1603 0.4442; 0.8347 0.4128 0.4460; 0.6700 0.9948 0.6972; 0.8321 0.2489 0.6960; 0.6677 0.1665 0.9460; 0.8360 0.4133 0.9458; 0.6719 0.4765 0.1919; 0.8579 0.7634 0.1891; 0.6692 0.6653 0.4641; 0.8348 0.9147 0.4466; 0.6905 0.5099 0.6985; 0.8378 0.7534 0.7013; 0.6686 0.6668 0.9570; 0.8350 0.9193 0.9445"}}, "run_times": ["one phase's search with PET-MAD, and its r²SCAN+rVV10 relaxations in our DFT code (96 atoms): 152 s on 4 vCPUs (AMD EPYC).", "one phase's search with PET-MAD, and its r²SCAN+rVV10 relaxations in our DFT code (96 atoms): 111 s on 8 vCPUs (AMD EPYC).", "one phase's r²SCAN+rVV10 relaxations in our DFT code as a clamped film, with starts and steps from PET-MAD (96 atoms): 98 s on 8 vCPUs (Intel Xeon).", "r²SCAN+rVV10 relaxations and responses to fields and strains, for 1 phase, in our DFT code (96 atoms): 1,053 s on 16 vCPUs (Intel Xeon).", "the phases relaxed again in r²SCAN, in our DFT code, with steps from PET-MAD (96 atoms): 130 s on 8 vCPUs (Intel Xeon).", "r²SCAN relaxations and responses to fields and strains, for 1 phase, in our DFT code (96 atoms): 518 s on 16 vCPUs (AMD EPYC).", "the phases relaxed again in PBEsol, in our DFT code, with steps from PET-MAD (96 atoms): 38 s on 8 vCPUs (AMD EPYC).", "PBEsol relaxations and responses to fields and strains, for 1 phase, in our DFT code (96 atoms): 333 s on 16 vCPUs (AMD EPYC).", "the phases relaxed again in LDA, in our DFT code, with steps from PET-MAD (96 atoms): 199 s on 8 vCPUs (Intel Xeon).", "LDA relaxations and responses to fields and strains, for 1 phase, in our DFT code (96 atoms): 234 s on 16 vCPUs (Intel Xeon).", "HSE06 single points in our DFT code, with a search for lower electronic states (96 atoms): 179 s on 16 vCPUs (Intel Xeon)."]}